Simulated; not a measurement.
{"formula": "Tm2Co3Ga9", "space_group": "Cmcm", "property": "relaxed structure and formation energy", "method": {"name": "r²SCAN", "program": "our DFT code", "known_error": "On compounds of trivalent lanthanides with 4f in the core in our tests, it missed measured volumes by 1.5% and five formation enthalpies by 0.1 eV per atom on average. Its competing phases and elements may have used any of our builds. Put on one zero, their energies agreed within 0.13 meV per atom in nine of ten, but about one magnetic run in fifty ended in another state."}, "notes": ["A learned potential took the relaxation's first steps, and DFT finished it. No distortion of lower symmetry was looked for, except any that an order of spins or orbitals brings, so the crystal may be unstable against one.", "The hull is built from a list of measured and predicted phases of these elements, in the same method. Most of those were relaxed by a learned potential and then loosely by DFT, which in a few left the potential's cell as it was.", "The states at the Fermi level are averaged over about 0.1 eV.", "A label such as Co1 counts that element's sites, in the structure's order.", "The formation energy is relative to hcp Tm (taken without spin, though weak 5d moments would lower that metal by about 25 meV per atom in r²SCAN with 4f frozen), ferromagnetic fcc Co (lower in r²SCAN than its usual form) and α-Ga.", "Our list of phases has no other structure of this formula, so none was compared.", "Tm is calculated as trivalent, with its 4f electrons held in the core, so their moment and levels are left out. Its PAW file is pslibrary's, regenerated with an added f projector that was set by agreement with VASP.", "Holding 4f in the core leaves false steps in formation energy from one lanthanide to the next. The energy above the hull mostly cancels these steps. r²SCAN puts the magnetic metals Cr, Fe and Co too low in energy beside many of their compounds, so one that has been made can seem unstable, most of all where that element is among its competing phases. In our tests, the formation energies of CoSb, Co₂P, Zr₂Co, HfCo₂, FeGe, FeSi and Cr₃Si lay about 0.1 to 0.2 eV per atom above measured ones, but those of Pt's alloys with Cr or Fe (CrPt₃, FePt, FePt₃ and Fe₃Pt) lay about as far below. A frozen 4f shell overstates the lanthanides' contraction."], "structure": {"cell": {"a": 12.538, "b": 7.26, "c": 9.29}, "sites": [["Tm", "8g", 0.1649, 0.1672, 0.25], ["Co", "4a", 0, 0, 0], ["Co", "8e", 0.3288, 0, 0], ["Ga", "4c", 0, 0.879, 0.25], ["Ga", "8f", 0, 0.3345, 0.0605], ["Ga", "8g", 0.1071, 0.5577, 0.25], ["Ga", "16h", 0.1666, 0.1673, 0.5711]], "relaxed_in": "r²SCAN", "before_relaxation": {"source": "a calculated one from the Materials Project", "space_group": "Cmcm", "cell": {"a": 12.737, "b": 7.37, "c": 9.374}, "sites": [["Tm", "8g", 0.1641, 0.1673, 0.25], ["Co", "4a", 0, 0, 0], ["Co", "8e", 0.3282, 0, 0], ["Ga", "4c", 0, 0.8793, 0.25], ["Ga", "8f", 0, 0.3345, 0.0584], ["Ga", "8g", 0.1075, 0.5571, 0.25], ["Ga", "16h", 0.1672, 0.1667, 0.5729]]}}, "values": {"formation_energy_eV_per_atom": -0.457, "energy_above_hull_meV_per_atom": 0, "band_gap_eV": 0.0, "states_at_fermi_level_per_eV_per_atom": 0.34, "unenhanced_sommerfeld_coefficient_mJ_per_K2_per_mol_of_atoms": 0.8, "density_g_per_cm3": 8.97, "volume_Å3_per_atom": 15.1, "magnetic_order_without_4f_moments": "none", "dimensions_of_bonding": 3, "is_polar": false, "nearest_neighbours_Å": {"Co–Ga": 2.46, "Tm–Ga": 2.93}, "neighbours": {"Tm": "11 Ga at 2.93 to 2.98 Å", "Co1 and Co2": "8 Ga at 2.46 to 2.52 Å", "Ga1 and Ga3": "2 Co at 2.48 to 2.49 Å, 6 Ga at 2.68 to 2.74 Å and 2 Tm at 2.93 to 2.97 Å", "Ga2": "3 Co (1 at 2.49 and 2 at 2.52 Å), 5 Ga (1 at 2.65, 2 at 2.71 and 2 at 2.74 Å) and 2 Tm at 2.97 Å", "Ga4": "3 Co (1 at 2.46 and 2 at 2.50 Å), 5 Ga at 2.69 to 2.77 Å and 3 Tm (2 at 2.94 and 1 at 2.98 Å)"}, "shortest_distances_of_other_pairs_Å": {"Tm–Co": 3.33}, "lowest_mixture_of_other_formulas": [{"formula": "Tm4Co3Ga16", "space_group": "P4/mmm", "share_of_atoms": 0.758, "formation_energy_eV_per_atom": -0.508, "structure_is_by_analogy": true}, {"formula": "TmCo6Ga6", "space_group": "Immm", "share_of_atoms": 0.143, "formation_energy_eV_per_atom": -0.315, "structure_is_by_analogy": true}, {"formula": "CoGa", "space_group": "Pm-3m", "share_of_atoms": 0.099, "formation_energy_eV_per_atom": -0.189, "structure_is_from": "the Materials Project"}], "energy_above_that_mixture_meV_per_atom": -8}, "notes_on_the_results": {"notes": ["The relaxed crystal is itself among the listed phases, one from the Materials Project, and the Materials Project or the COD lists a sample in its space group.", "No lower state came from starting with parallel or opposed spins."]}, "run_times": {"relaxation_and_ground_state": ["The learned potential PET-OMat, first guess at the structure, which DFT may not use (28 atoms): 8 s on 4 vCPUs (Intel Xeon).", "Our DFT code, r²SCAN single point (28 atoms, 24 k-points, spin-polarised): 38 s on 4 vCPUs (AMD EPYC).", "Our DFT code, r²SCAN single point, 12 runs: from 11 s (28 atoms, 96 k-points, light settings) to 65 s (56 atoms, 48 k-points, spin-polarised, light settings) on 16 vCPUs, summing to 7.0 min.", "Our DFT code, r²SCAN relaxation (28 atoms, 96 k-points, 5 steps): 24 s on 16 vCPUs (AMD EPYC).", "Our DFT code, r²SCAN single point with band energies (28 atoms, 128 k-points, bands at 134 k-points): 51 s on 16 vCPUs (AMD EPYC).", "Together these used 2.2 vCPU-hours."]}}